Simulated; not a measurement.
{"formula": "Na3Ce2NpS6", "space_group": "C2/m", "property": "band gap", "method": {"name": "HSE06, without phonons or spin–orbit coupling", "program": "dft", "known_error": "We have no test on such magnets, and in our tests on four magnetic dioxides of actinides HSE06 missed the measured gap by 0.3 eV on average."}, "notes": ["The least direct gap is taken within one spin.", "Spin–orbit coupling, which is left out, splits a partly filled f shell, and may change this gap markedly.", "Coordinates of k are in the reciprocal axes of the conventional cell.", "The remaining notes are on the crystal's structure and ground state.", "r²SCAN leaves the 4f electron of trivalent Ce at the Fermi level, which can make an insulator a metal. A partly filled 4f shell has several states in r²SCAN, and a calculation can end in one that is up to 0.1 eV per atom above the lowest.", "A partly filled 5f shell has several states in r²SCAN, and a calculation can end in one that is up to 0.1 eV per atom above the lowest, with another gap and another ranking of the magnetic orders.", "The ground state's moments on neptunium are the spins alone, without the orbital moments that spin–orbit coupling brings. The real moments on neptunium, and their order, may be quite different, or they may vanish.", "r²SCAN puts the filled 5f levels of neptunium too high and the empty ones too low, so the real gap may be much wider than r²SCAN's.", "r²SCAN can choose the wrong magnetic order, or give one to a crystal that really has none."], "caution": "The crystal's structure or ground state is in some doubt; see the notes after the results.", "structure": {"cell": {"a": 7.186, "b": 12.447, "c": 7.03, "beta": 109.92}, "sites": [["Na", "2a", 0, 0, 0], ["Na", "4g", 0, 0.3334, 0], ["Ce", "4h", 0, 0.1667, 0.5], ["Np", "2d", 0, 0.5, 0.5], ["S", "4i", 0.2482, 0, 0.7334], ["S", "8j", 0.2429, 0.3352, 0.7344]], "relaxed_in": "r²SCAN", "starting_structure": "a calculated one from the Alexandria database"}, "values": {"band_gap_eV": 2.05, "gap_type": "indirect", "valence_top_at": "Γ", "conduction_bottom_at": "zone-boundary point k = (0, 1, 0)", "least_direct_gap_eV": 2.15, "least_direct_gap_at": "zone-boundary point k = (0, 1, 0)", "band_gap_with_spin_orbit_eV": null}, "ground_state": {"method": "r²SCAN", "program": "dft", "energy_above_hull_meV_per_atom": 0, "band_gap_eV": 0.7, "band_gap_with_spin_orbit_eV": 0.64, "magnetic_order": "ferromagnetic", "kind_of_order_is_decided_in_this_method": false}, "notes_on_the_results": {"notes": ["Both edges belong to the majority spin.", "HSE06 with spin–orbit coupling isn't set up here for magnets. The change that the coupling makes in r²SCAN would leave a gap of 1.99 eV, but what it does to this partly filled shell there needn't hold in HSE06.", "The remaining notes are on the crystal's structure and ground state.", "The magnetic order is undecided, since the states that were compared may fill their orbitals differently."]}, "run_times": {"this_property": ["HSE06 single point with band energies, with its SCF unconverged (12 atoms, 3×3×3 k-mesh, bands at 6 k-points, spin-polarised): 51 s on 16 vCPUs (Intel Xeon).", "HSE06 single point with band energies, 2 runs (12 atoms, 3×3×3 k-mesh, bands at 6 k-points, spin-polarised): 4.4 to 6.4 min each on 16 vCPUs (Intel Xeon).", "PBEsol+U single point, 2 runs (12 atoms, 8 k-points, spin-polarised): 22 s to 1.9 min each on 4 vCPUs (Intel Xeon).", "PBEsol+U search for the lowest filling of the orbitals (12 atoms, 8 k-points, spin-polarised, light settings): 42 s on 4 vCPUs (Intel Xeon).", "Together these used 3.3 vCPU-hours."]}}